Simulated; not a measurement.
{"material": "Pt(001) on WSi₂(001) (molybdenum disilicide structure)", "family": "metal films on ceramics with which they would react", "design": {"metal": "Pt(001)", "substrate": "WSi2(001)"}, "interface": "Pt(001) on WSi₂(001) (molybdenum disilicide structure)", "metal_structure": "fcc", "model": "A clean film on a clean face, at 0 K. It is strained to a common cell with at least six of its atoms to a layer, and never to a smaller one or a multiple of that, even where the two lattices match, so it usually meets the face at many different sites. The work of adhesion is the work to part them, or twice the metal's surface energy if that is less. The contact angle follows from it by the Young–Dupré equation.", "method": "r²SCAN+rVV10 with PAW at 450 eV, in the DFT code. The learned potential PET-MAD searched for the face's reconstruction and the film's placing, and DFT relaxed the lowest that it found, with the ceramic's lower half held and the film's outer layers rigid. There is no dipole correction. Each material's crystal and surface energy, and an insulator's band edges, were calculated once beforehand, and aren't among this design's timed runs.", "check_against_measurements": {"summary": "This method failed its check. On 45 pairs that would react, changes in the work of adhesion were 1.3 J/m² from those of liquid drops, mostly read at second hand, where 0.45 was allowed and predicting none gives 0.94. Under half of the large changes had the right sign. The drops' works were divided by 0.78, for temperature. A real drop lies on the products of its reaction, while this film lies on the unreacted crystal. The angle was not scored, and the height and any barrier are unchecked.", "properties": {}}, "work_of_adhesion_J_per_m2": 5.0, "work_to_part_J_per_m2": 5.26, "work_to_part_before_sides_relax_J_per_m2": 5.88, "work_to_part_by_PET_MAD_J_per_m2": 4.3, "given_back_as_sides_relax_J_per_m2": {"film": 0.48, "ceramic": 0.14}, "contact_angle_degrees": 0, "metal_surface_energy_J_per_m2": 2.5, "ceramic_surface_energy_mean_of_both_faces_J_per_m2": 2.97, "first_layer_above_highest_ceramic_atom_angstrom": 1.63, "first_layer_to_nearest_ceramic_atom": {"Pt–Si": {"least_angstrom": 2.23, "mean_angstrom": 2.32, "film_atoms": 12, "film_atoms_near_the_least": 12, "near_means_within_angstrom": 0.35}, "Pt–W": {"least_angstrom": 2.98, "mean_angstrom": 3.28, "film_atoms": 12, "film_atoms_near_the_least": 8, "near_means_within_angstrom": 0.35}}, "in_the_top_angstrom_of_a_cell_of_the_bare_face": "1 Si", "area_angstrom2": 92.5, "film_principal_strains": [0.0493, -0.0469], "angle_as_laid_between_film_shortest_in_plane_bond_and_face_shortest_repeat_degrees": 33.7, "k_mesh": [3, 3, 1], "crystals": ["WSi₂ is indexed in I4/mmm, with a = 3.205 Å, c = 7.796 Å, as DFT relaxed it. It started from the Crystallography Open Database's entry 1532195, which PET-MAD relaxed first."], "structure_relaxed_by_PET_MAD": {"cell_angstrom": [[-9.616, 0.0, 0.0], [-3.205, -9.616, 0.0], [0.0, 0.0, 29.17]], "elements": ["Si", "Si", "Si", "Si", "Si", "Si", "Si", "Si", "Si", "W", "W", "W", "W", "W", "W", "W", "W", "W", "Si", "Si", "Si", "Si", "Si", "Si", "Si", "Si", "Si", "Si", "Si", "Si", "Si", "Si", "Si", "Si", "Si", "Si", "W", "W", "W", "W", "W", "W", "W", "W", "W", "Si", "Si", "Si", "Si", "Si", "Si", "Si", "Si", "Si", "Si", "Si", "Si", "Si", "Si", "Si", "Si", "Si", "Si", "W", "W", "W", "W", "W", "W", "W", "W", "W", "Si", "Si", "Si", "Si", "Si", "Si", "Si", "Si", "Si", "Pt", "Pt", "Pt", "Pt", "Pt", "Pt", "Pt", "Pt", "Pt", "Pt", "Pt", "Pt", "Pt", "Pt", "Pt", "Pt", "Pt", "Pt", "Pt", "Pt", "Pt", "Pt", "Pt", "Pt", "Pt", "Pt", "Pt", "Pt", "Pt", "Pt", "Pt", "Pt", "Pt", "Pt", "Pt", "Pt", "Pt", "Pt", "Pt", "Pt", "Pt", "Pt", "Pt", "Pt", "Pt", "Pt", "Pt", "Pt"], "positions_angstrom": [[-8.014, -4.808, 5.5], [-8.014, -1.603, 5.5], [-4.808, -4.808, 5.5], [-4.808, -1.603, 5.5], [-8.014, -8.014, 5.5], [-1.603, -4.808, 5.5], [-1.603, -1.603, 5.5], [-4.808, -8.014, 5.5], [-11.219, -8.014, 5.5], [-9.616, -6.411, 6.761], [-9.616, -3.205, 6.761], [-6.411, -6.411, 6.761], [-6.411, -3.205, 6.761], [-9.616, -9.616, 6.761], [-3.206, -6.411, 6.761], [-3.206, -3.205, 6.761], [-6.411, -9.616, 6.761], [-3.206, -9.616, 6.761], [-8.014, -4.808, 8.028], [-8.014, -1.603, 8.028], [-4.808, -4.808, 8.028], [-4.808, -1.603, 8.028], [-8.014, -8.014, 8.028], [-1.603, -4.808, 8.028], [-1.603, -1.603, 8.028], [-4.808, -8.014, 8.028], [-11.219, -8.014, 8.028], [-9.616, -6.411, 9.328], [-9.616, -3.205, 9.328], [-6.411, -6.411, 9.328], [-6.411, -3.205, 9.328], [-9.616, -9.616, 9.328], [-3.205, -6.411, 9.328], [-3.205, -3.205, 9.328], [-6.411, -9.616, 9.328], [-3.205, -9.616, 9.328], [-8.014, -4.808, 10.631], [-8.014, -1.603, 10.631], [-4.808, -4.808, 10.631], [-4.808, -1.603, 10.631], [-8.014, -8.014, 10.631], [-1.603, -4.808, 10.631], [-1.603, -1.603, 10.631], [-4.808, -8.014, 10.631], [-11.219, -8.014, 10.631], [-9.623, -6.411, 11.944], [-9.622, -3.212, 11.926], [-6.401, -6.411, 11.944], [-6.407, -3.215, 11.918], [-9.617, -9.607, 11.917], [-3.203, -6.411, 11.97], [-3.201, -3.219, 11.935], [-6.402, -9.61, 11.926], [-3.206, -9.603, 11.934], [-8.022, -4.822, 13.252], [-8.022, -1.586, 13.216], [-4.796, -4.834, 13.302], [-4.796, -1.622, 13.217], [-8.003, -8.002, 13.252], [-1.619, -4.823, 13.301], [-1.601, -1.602, 13.245], [-4.789, -7.999, 13.302], [-11.228, -7.989, 13.303], [-9.618, -6.408, 14.534], [-9.616, -3.185, 14.49], [-6.411, -6.416, 14.532], [-6.426, -3.185, 14.469], [-6.395, -0.023, 14.468], [-3.205, -6.412, 14.569], [-3.21, -3.211, 14.502], [-3.206, -0.02, 14.491], [0.003, 0.005, 14.502], [-7.963, -4.737, 15.781], [-7.981, -1.641, 15.746], [-4.938, -4.557, 15.906], [-4.835, -1.564, 15.747], [-8.062, -8.089, 15.78], [-1.44, -4.689, 15.9], [-1.6, -1.604, 15.797], [-4.969, -8.137, 15.906], [-11.086, -8.275, 15.91], [-8.758, -5.243, 17.842], [-6.575, -3.607, 17.467], [-4.558, -1.915, 17.94], [-9.452, -9.224, 17.467], [-7.267, -7.595, 17.844], [-4.973, -6.301, 17.41], [-3.15, -4.206, 17.442], [-10.352, -2.941, 17.513], [-8.261, -1.305, 17.939], [-5.673, -9.893, 17.516], [-3.261, -8.626, 17.446], [-11.06, -6.524, 17.406], [-10.741, -4.804, 19.712], [-8.536, -3.263, 19.756], [-6.412, -1.619, 19.818], [-11.262, -8.775, 19.714], [-9.162, -7.193, 19.731], [-6.873, -5.652, 19.734], [-4.772, -4.074, 19.709], [-2.613, -2.467, 19.707], [-0.598, -0.769, 19.704], [-7.498, -9.578, 19.758], [-5.289, -8.045, 19.714], [-3.207, -6.424, 19.598], [-8.816, -5.223, 21.707], [-6.679, -3.62, 21.707], [-4.542, -2.018, 21.707], [-9.35, -9.23, 21.707], [-7.213, -7.627, 21.707], [-5.076, -6.024, 21.707], [-2.94, -4.422, 21.707], [-10.419, -2.819, 21.707], [-8.282, -1.216, 21.707], [-5.611, -10.031, 21.707], [-3.474, -8.428, 21.707], [-10.953, -6.826, 21.707], [-10.686, -4.822, 23.67], [-8.549, -3.22, 23.67], [-6.412, -1.617, 23.67], [-11.22, -8.829, 23.67], [-9.083, -7.226, 23.67], [-6.946, -5.624, 23.67], [-4.809, -4.021, 23.67], [-2.672, -2.418, 23.67], [-0.536, -0.816, 23.67], [-7.48, -9.63, 23.67], [-5.344, -8.028, 23.67], [-3.207, -6.425, 23.67]]}, "structure_relaxed_by_DFT": {"cell_angstrom": [[-9.616, 0.0, 0.0], [-3.205, -9.616, 0.0], [0.0, 0.0, 29.17]], "elements": ["Si", "Si", "Si", "Si", "Si", "Si", "Si", "Si", "Si", "W", "W", "W", "W", "W", "W", "W", "W", "W", "Si", "Si", "Si", "Si", "Si", "Si", "Si", "Si", "Si", "Si", "Si", "Si", "Si", "Si", "Si", "Si", "Si", "Si", "W", "W", "W", "W", "W", "W", "W", "W", "W", "Si", "Si", "Si", "Si", "Si", "Si", "Si", "Si", "Si", "Si", "Si", "Si", "Si", "Si", "Si", "Si", "Si", "Si", "W", "W", "W", "W", "W", "W", "W", "W", "W", "Si", "Si", "Si", "Si", "Si", "Si", "Si", "Si", "Si", "Pt", "Pt", "Pt", "Pt", "Pt", "Pt", "Pt", "Pt", "Pt", "Pt", "Pt", "Pt", "Pt", "Pt", "Pt", "Pt", "Pt", "Pt", "Pt", "Pt", "Pt", "Pt", "Pt", "Pt", "Pt", "Pt", "Pt", "Pt", "Pt", "Pt", "Pt", "Pt", "Pt", "Pt", "Pt", "Pt", "Pt", "Pt", "Pt", "Pt", "Pt", "Pt", "Pt", "Pt", "Pt", "Pt", "Pt", "Pt"], "positions_angstrom": [[-8.014, -4.808, 5.5], [-8.014, -1.603, 5.5], [-4.808, -4.808, 5.5], [-4.808, -1.603, 5.5], [-8.014, -8.014, 5.5], [-1.603, -4.808, 5.5], [-1.603, -1.603, 5.5], [-4.808, -8.014, 5.5], [-11.219, -8.014, 5.5], [-9.616, -6.411, 6.761], [-9.616, -3.205, 6.761], [-6.411, -6.411, 6.761], [-6.411, -3.205, 6.761], [-9.616, -9.616, 6.761], [-3.206, -6.411, 6.761], [-3.206, -3.205, 6.761], [-6.411, -9.616, 6.761], [-3.206, -9.616, 6.761], [-8.014, -4.808, 8.028], [-8.014, -1.603, 8.028], [-4.808, -4.808, 8.028], [-4.808, -1.603, 8.028], [-8.014, -8.014, 8.028], [-1.603, -4.808, 8.028], [-1.603, -1.603, 8.028], [-4.808, -8.014, 8.028], [-11.219, -8.014, 8.028], [-9.616, -6.411, 9.328], [-9.616, -3.205, 9.328], [-6.411, -6.411, 9.328], [-6.411, -3.205, 9.328], [-9.616, -9.616, 9.328], [-3.205, -6.411, 9.328], [-3.205, -3.205, 9.328], [-6.411, -9.616, 9.328], [-3.205, -9.616, 9.328], [-8.014, -4.808, 10.631], [-8.014, -1.603, 10.631], [-4.808, -4.808, 10.631], [-4.808, -1.603, 10.631], [-8.014, -8.014, 10.631], [-1.603, -4.808, 10.631], [-1.603, -1.603, 10.631], [-4.808, -8.014, 10.631], [-11.219, -8.014, 10.631], [-9.623, -6.417, 11.944], [-9.621, -3.214, 11.926], [-6.405, -6.406, 11.944], [-6.409, -3.214, 11.917], [-9.618, -9.609, 11.916], [-3.206, -6.412, 11.952], [-3.201, -3.214, 11.935], [-6.406, -9.609, 11.925], [-3.21, -9.61, 11.934], [-8.029, -4.823, 13.237], [-8.028, -1.58, 13.206], [-4.794, -4.84, 13.294], [-4.794, -1.629, 13.207], [-7.998, -8.003, 13.236], [-1.63, -4.821, 13.282], [-1.603, -1.605, 13.243], [-4.781, -8.003, 13.28], [-11.234, -7.984, 13.294], [-9.617, -6.413, 14.534], [-9.618, -3.193, 14.492], [-6.41, -6.413, 14.532], [-6.418, -3.189, 14.469], [-6.405, -0.02, 14.468], [-3.206, -6.413, 14.56], [-3.202, -3.205, 14.514], [-3.205, -0.017, 14.492], [-0.005, -0.004, 14.513], [-7.967, -4.745, 15.752], [-7.972, -1.677, 15.734], [-4.947, -4.541, 15.925], [-4.85, -1.529, 15.737], [-8.063, -8.083, 15.752], [-1.474, -4.717, 15.846], [-1.602, -1.606, 15.804], [-4.936, -8.115, 15.844], [-11.085, -8.296, 15.928], [-8.732, -5.289, 17.801], [-6.601, -3.561, 17.429], [-4.53, -1.954, 17.908], [-9.432, -9.284, 17.426], [-7.305, -7.556, 17.807], [-4.965, -6.332, 17.344], [-3.143, -4.185, 17.408], [-10.306, -3.0, 17.441], [-8.297, -1.275, 17.908], [-5.729, -9.839, 17.442], [-3.276, -8.661, 17.411], [-11.074, -6.509, 17.343], [-10.745, -4.816, 19.63], [-8.545, -3.267, 19.681], [-6.415, -1.616, 19.741], [-11.259, -8.755, 19.633], [-9.16, -7.217, 19.677], [-6.879, -5.628, 19.679], [-4.777, -4.093, 19.63], [-2.598, -2.471, 19.652], [-0.616, -0.762, 19.65], [-7.491, -9.581, 19.682], [-5.29, -8.03, 19.632], [-3.21, -6.423, 19.519], [-8.819, -5.222, 21.608], [-6.682, -3.619, 21.608], [-4.545, -2.016, 21.608], [-9.353, -9.228, 21.608], [-7.216, -7.626, 21.608], [-5.079, -6.023, 21.608], [-2.942, -4.42, 21.608], [-10.422, -2.817, 21.608], [-8.285, -1.215, 21.608], [-5.614, -10.03, 21.608], [-3.477, -8.427, 21.608], [-10.956, -6.824, 21.608], [-10.689, -4.821, 23.571], [-8.552, -3.218, 23.571], [-6.415, -1.615, 23.571], [-11.223, -8.828, 23.571], [-9.086, -7.225, 23.571], [-6.949, -5.622, 23.571], [-4.812, -4.019, 23.571], [-2.675, -2.417, 23.571], [-0.538, -0.814, 23.571], [-7.483, -9.629, 23.571], [-5.346, -8.026, 23.571], [-3.21, -6.424, 23.571]]}, "work_of_adhesion_is_capped": "The calculated work to part is larger than the metal's own work of cohesion, so the work of adhesion is the latter. The work to part is the interface's, and a margin of under about 0.1 J/m² doesn't settle which would break first.", "notes_on_the_results": {"warnings": ["By PET-MAD's energies of known phases, these two would react, by 0.52 eV an atom. This is their contact before any new phase has grown."]}, "run_times": ["search of a film's placings with PET-MAD (129 atoms): 79 s on 16 vCPUs (AMD EPYC).", "r²SCAN+rVV10 relaxation of a slab, 5 runs (48 to 129 atoms): 89 to 1,085 s each on 16 vCPUs (Intel Xeon)."]}